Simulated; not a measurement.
{"formula": "Y7BBr12", "space_group": "R-3", "property": "magnetic ground state among collinear orders", "method": {"name": "r²SCAN+rVV10", "program": "dft", "known_error": "On oxides and halides that come out as metals without a U in our tests, it told rightly whether a magnet has a net moment or is an antiferromagnet in 25 of 44, and gave moments to 32 of 38 that have no magnetic order. Its competing phases and elements may have used any of our builds. Put on one zero, their energies agreed within 0.13 meV per atom in nine of ten, but about one magnetic run in fifty ended in another state."}, "notes": ["The moments are spins alone, and a site's is that within a sphere whose radius is about 0.4 of its atom's shortest bond.", "A label such as Y1 counts that element's sites, in the structure's order.", "The polarisation is averaged over about 0.1 eV.", "Without a U, r²SCAN+rVV10 can turn an insulating oxide or halide with moments into a metal.", "r²SCAN+rVV10 can give a metal moments that are too large, or that the real one lacks, and can choose the wrong order."], "caution": "Some of these results are doubtful; see the notes after them.", "values": {"magnetic_order": "ferrimagnetic", "kind_of_order_is_decided_in_this_method": false, "net_moment_μB_per_formula_unit": 0.02, "magnetisation_T": 0.0, "site_moments_μB": {"Y1": 0.05, "Y2": [0.1, -0.11], "B": [0.14, -0.12]}, "spin_polarisation_at_fermi_level_percent": null, "list_of_orders": [{"order": "the ground state's order (spins opposed in all of the Y2–Y2 pairs at 4.41 Å and all at 5.89 Å)", "energy_meV_per_magnetic_atom": -6.0}, {"order": "spins opposed in all of the Y1–Y2 pairs at 3.95 Å, 2/3 of the Y2–Y2 pairs at 4.41 Å and 2/3 at 5.89 Å", "energy_meV_per_magnetic_atom": -4.0}, {"order": "spins opposed in half of the Y1–Y2 pairs at 3.95 Å, 1/3 of the Y2–Y2 pairs at 4.41 Å and 1/3 at 5.89 Å", "energy_meV_per_magnetic_atom": -3.0}, {"order": "parallel spins", "energy_meV_per_magnetic_atom": 0}]}, "structure": {"cell": {"a": 14.318, "c": 9.663}, "sites": [["Y", "3a", 0, 0, 0], ["Y", "18f", 0.0447, 0.1608, 0.3485], ["B", "3b", 0, 0, 0.5], ["Br", "18f", 0.021, 0.5874, 0.164], ["Br", "18f", 0.0523, 0.1874, 0.8419]], "relaxed_in": "r²SCAN+rVV10", "starting_structure": "a calculated one from the Alexandria database"}, "ground_state": {"method": "r²SCAN+rVV10", "program": "dft", "energy_above_hull_meV_per_atom": 0}, "notes_on_the_results": {"notes": ["Another order lies about as low in the rougher runs, and the net moment is small, so the kind of order isn't decided.", "By their coarse meshes of k-points, the list's energies can be several meV off.", "Spins are parallel out to 3.57 Å, and opposed in all of the Y2–Y2 pairs at 4.41 Å and in none at 5.05 Å. The pairs that Br bridges at over 140° are Y–Br–Y at 5.89 Å (174°), all opposed. Each spin is spread over several atoms or lies between them. The spin density's absolute value adds up to 2.33 μB per formula unit, and the moments within atomic spheres, without their signs, to 0.85. The state that counts as parallel spins has a net moment of 2.20 μB per formula unit.", "This is the lowest state found from 12 collinear starts. The list's distances and energies, per magnetic atom, are from rougher runs with fewer k-points, on the structure relaxed from parallel spins. With the full k-points, and relaxed only where that promised a gain, this state lies 7.4 meV per magnetic atom below parallel spins. Relaxing this order promised next to no gain, so its structure is the one to which the parallel start relaxed. Most of the moment lies outside the spheres of the atoms that count as magnetic, so these energies aren't couplings between those atoms' spins. The list leaves out the starts that lost their opposed spins, or that were compared only on other k-points, and some higher states. The atoms that count as magnetic here are 6/7 of the Y.", "Another opposed order of its spins, which wasn't relaxed, may lie as low, and would have somewhat different moments and bands."]}}